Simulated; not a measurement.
{"material": "amorphous SiO₂/largely crystalline HfO₂ with an oxide layer of 75% Sc and 25% Ge", "family": "dipole layers between amorphous silica and largely crystalline hafnia", "design": {"dopant": "Ge", "codopant": "Sc", "share": 75}, "added_cations_1e14_per_cm2": {"Ge": 1.81, "Sc": 5.44}, "method": "Learned potentials made this structure. NEP89 quenched the two films, and PET-MAD relaxed them, and then, with every mass set to 25 u, melted the middle of the stack at 5000 K, held it at 3200 K for 4.5 ps, cooled it to 1400 K in 9 ps and then to 100 K, and relaxed it. r²SCAN at 500 eV (PAW, Γ point, dipole correction) then relaxed it for up to 12 steps, towards 0.12 eV/Å. Atoms tagged 0 stayed where the potentials put them, and those tagged 2 moved as one body. The undoped stacks' and crystalline oxides' values were calculated beforehand in the DFT code, with the same PAW files. A threshold shift is the vacuum step of a blank, which is the same stack with a layer of HfO₂, less this stack's.", "check_against_measurements": "This method missed its check: for six elements, differences between mean shifts were 0.32 V off, where 0.25 was allowed and predicting no change gives 0.44. That supports a large change's direction, and not its size. The other quantities are unchecked. No measured shift was compared for Ge. Measured with Sc alone, in other stacks: −0.05 V for a whole film of its oxide, with fixed charge taken out (Adachi et al., ECS Transactions 11(4), 157, 2007).", "limits": "There is no silicon channel, gate metal or fixed charge, and the layer was put at the interface by hand. The potentials have no explicit long-range electrostatics. PET-MAD's energies favour large dipoles more than r²SCAN's do, so it probably exaggerates differences between layers. The slab's free faces can set its gap. The melt's height is fixed by an assumed volume for each oxide, which the added thickness mostly repeats.", "note": "This is one small glass. Its step scatters from glass to glass by 0.6 to 1.2 V, depending on the layer, so only the mean of many is a prediction. A state's shares are as the DFT code divides it among the atoms, and another division would give other shares.", "zero_of_the_shifts": "The blank only adds HfO₂ to HfO₂, which should shift nothing, yet its vacuum step lies 0.26 ± 0.05 V from that of the stack with no layer, for an unknown cause. So the zero of these shifts is unsure by about that much, and those from the blank were mostly more negative than the measured ones. This layer's mean shift is negative from the blank and positive from the stack with no layer, so the calculation doesn't show which way it moves a threshold.", "threshold_shift_of_all_cells_V": {"mean": -0.05, "standard_error": 0.074, "cells": 128, "mean_from_the_stack_with_no_layer": 0.215}, "r2SCAN": {"vacuum_step_hafnia_less_silica_eV": -1.493, "slab_gap_eV": 4.225, "highest_filled_state_shares": {"Si": 0.01, "O": 0.94, "Hf": 0.0, "Sc": 0.04, "Ge": 0.0}, "lowest_empty_state_shares": {"Si": 0.0, "O": 0.38, "Hf": 0.54, "Sc": 0.05, "Ge": 0.03}, "threshold_shift_V": -0.589, "largest_force_left_eV_per_angstrom": 0.05, "dopants": {"Ge": {"effective_coordination_number": 3.98, "oxygen_bond_angstrom": 1.751, "share_of_its_oxygens_on_Si": 0.5, "share_of_its_oxygens_on_Hf": 0.5}, "Sc": {"effective_coordination_number": 4.81, "oxygen_bond_angstrom": 2.075, "share_of_its_oxygens_on_Si": 0.43, "share_of_its_oxygens_on_Hf": 0.68}}, "Si_O_Si_bridges": 40, "oxygens_on_one_Si": 16, "O_O_bonds": 0}, "structure_from_the_learned_potentials": {"cell_angstrom": [10.5, 10.5, 29.0], "elements": "Si Si Si O O Si O Si O O O O O Si O Si O Si O O O Si O O Si O O O O O Si Si Si O Si Si O Si O O O O Si O Si O O O O O Si Si O O O Si Si O O O Si O O Si O O O O O O O O Hf O O O Hf O O O O O O O O O O O Hf Hf O O O O Hf O Hf Hf Hf Hf Hf O O O O Hf O Hf O Hf Hf O O O O Hf O O Hf O Hf Hf Hf O O Hf Hf O Hf Hf O O O O Hf O O O O O O O O O O O O Sc O O O O Sc Ge Sc O O Sc Sc O Sc O O O Ge", "tags": "100000100111101010100010000011111100110000011010001111111110111101101000122212212212222111111221112121211212122211211122211221112212212111221221111111111111111111111", "positions_angstrom": [[5.113, 6.655, 11.94], [4.351, 6.326, 8.981], [2.448, 8.462, 8.132], [2.838, 4.144, 6.292], [7.627, 9.33, 5.434], [5.653, 1.527, 7.881], [5.15, 0.73, 9.184], [7.677, 0.293, 6.128], [6.146, 0.677, 6.562], [10.069, 2.464, 12.665], [8.79, 7.319, 12.419], [4.169, 6.327, 10.637], [5.345, 8.26, 12.074], [7.079, 5.138, 6.234], [8.489, 9.835, 12.088], [1.261, 4.443, 6.542], [2.012, 4.002, 10.517], [0.442, 7.311, 6.482], [3.682, 9.98, 11.083], [1.574, 8.473, 6.748], [0.241, 3.421, 5.74], [9.214, 2.897, 6.057], [7.67, 2.736, 11.571], [8.537, 1.519, 5.398], [8.112, 7.9, 6.064], [5.745, 7.101, 8.822], [7.882, 7.853, 7.685], [10.353, 6.924, 7.933], [9.964, 3.531, 10.21], [0.418, 0.038, 11.358], [0.115, 7.482, 9.448], [9.447, 10.095, 10.771], [8.141, 6.122, 11.595], [0.364, 6.064, 10.23], [7.291, 6.694, 8.674], [4.309, 4.074, 6.97], [7.314, 8.293, 14.307], [8.569, 8.673, 13.251], [3.362, 9.729, 8.48], [4.557, 2.524, 7.283], [8.149, 4.062, 5.673], [8.451, 0.153, 7.546], [8.473, 1.536, 8.415], [9.616, 8.658, 10.008], [3.687, 0.255, 9.668], [7.405, 5.312, 7.826], [1.502, 8.313, 9.426], [3.285, 7.091, 8.046], [7.002, 2.208, 8.484], [9.685, 7.836, 5.63], [4.74, 9.747, 12.294], [9.137, 3.334, 11.622], [8.163, 6.46, 9.999], [4.45, 3.096, 11.178], [1.684, 2.833, 15.271], [0.774, 4.13, 14.918], [3.37, 8.762, 14.884], [8.958, 0.855, 9.85], [2.372, 2.029, 12.334], [4.376, 4.826, 8.405], [2.93, 2.744, 10.914], [6.559, 5.919, 11.865], [4.749, 3.166, 18.065], [0.679, 4.52, 9.752], [0.984, 4.418, 8.161], [2.731, 1.561, 9.787], [5.788, 0.421, 12.329], [9.368, 2.627, 7.655], [0.43, 0.148, 17.617], [7.318, 6.586, 5.5], [1.026, 5.926, 5.904], [5.529, 4.662, 6.045], [1.041, 10.192, 19.445], [3.786, 6.536, 21.78], [6.273, 1.289, 23.539], [3.786, 10.035, 21.782], [3.698, 4.979, 18.084], [6.315, 6.536, 21.582], [1.068, 6.532, 21.603], [5.001, 4.833, 19.908], [6.272, 4.787, 23.536], [3.474, 1.282, 23.6], [2.163, 1.616, 19.185], [8.713, 8.284, 23.602], [1.028, 4.782, 23.559], [6.273, 8.292, 23.532], [9.042, 3.029, 21.788], [6.786, 4.833, 15.49], [6.57, 10.086, 19.389], [6.295, 6.473, 19.461], [5.223, 8.34, 19.788], [10.149, 4.766, 20.066], [2.394, 7.645, 14.307], [6.315, 10.043, 21.578], [2.325, 6.533, 23.183], [5.247, 10.075, 17.812], [4.034, 8.421, 17.827], [5.465, 3.276, 15.965], [10.16, 1.28, 22.082], [6.462, 3.067, 19.28], [7.566, 10.034, 23.167], [4.606, 8.019, 15.73], [1.069, 10.034, 21.602], [4.973, 2.671, 14.118], [2.001, 4.317, 18.632], [2.324, 3.031, 23.182], [0.043, 8.189, 16.548], [10.157, 4.78, 22.085], [7.903, 7.594, 19.584], [7.566, 6.533, 23.169], [2.324, 10.033, 23.183], [9.042, 10.032, 21.786], [0.06, 8.342, 19.852], [9.797, 2.988, 17.917], [6.317, 3.032, 21.58], [0.661, 3.085, 19.383], [4.099, 4.817, 16.062], [4.041, 1.618, 16.285], [7.565, 3.03, 23.169], [3.473, 8.283, 23.599], [4.904, 4.785, 22.063], [6.212, 6.74, 15.212], [9.588, 6.627, 19.524], [1.07, 3.027, 21.6], [3.788, 3.034, 21.784], [0.452, 10.023, 15.652], [3.83, 1.119, 18.244], [9.11, 0.272, 15.951], [4.903, 8.287, 22.061], [4.905, 1.285, 22.062], [2.899, 9.712, 18.852], [1.029, 8.284, 23.56], [8.712, 4.78, 23.6], [4.961, 6.6, 17.954], [10.158, 8.283, 22.085], [5.105, 1.254, 19.844], [10.252, 1.211, 19.96], [7.989, 9.746, 18.041], [1.029, 1.285, 23.56], [8.715, 1.28, 23.601], [1.419, 5.423, 15.875], [9.043, 6.532, 21.79], [3.472, 4.784, 23.598], [7.28, 7.224, 16.727], [7.128, 2.759, 17.166], [1.285, 0.492, 14.062], [2.417, 6.971, 17.756], [5.896, 2.357, 12.266], [3.926, 9.824, 13.761], [4.663, 6.177, 13.437], [8.97, 4.868, 12.126], [7.487, 4.848, 18.919], [3.093, 1.675, 14.543], [0.873, 6.7, 16.925], [2.888, 5.732, 14.336], [9.74, 8.968, 14.305], [2.64, 9.578, 16.095], [8.575, 4.292, 16.874], [8.998, 1.091, 17.831], [9.942, 5.966, 17.674], [8.38, 8.81, 16.266], [1.44, 4.71, 13.549], [9.721, 4.113, 15.287], [7.573, 1.403, 19.417], [0.788, 1.236, 12.549]]}, "structure_after_r2SCAN": {"cell_angstrom": [10.5, 10.5, 29.0], "elements": "Si Si Si O O Si O Si O O O O O Si O Si O Si O O O Si O O Si O O O O O Si Si Si O Si Si O Si O O O O Si O Si O O O O O Si Si O O O Si Si O O O Si O O Si O O O O O O O O Hf O O O Hf O O O O O O O O O O O Hf Hf O O O O Hf O Hf Hf Hf Hf Hf O O O O Hf O Hf O Hf Hf O O O O Hf O O Hf O Hf Hf Hf O O Hf Hf O Hf Hf O O O O Hf O O O O O O O O O O O O Sc O O O O Sc Ge Sc O O Sc Sc O Sc O O O Ge", "tags": "100000100111101010100010000011111100110000011010001111111110111101101000122212212212222111111221112121211212122211211122211221112212212111221221111111111111111111111", "positions_angstrom": [[4.995, 6.843, 11.904], [4.351, 6.326, 8.981], [2.448, 8.462, 8.132], [2.838, 4.144, 6.292], [7.627, 9.33, 5.434], [5.653, 1.527, 7.881], [5.11, 0.765, 9.183], [7.677, 0.293, 6.128], [6.146, 0.677, 6.562], [9.909, 2.52, 12.566], [8.681, 7.39, 12.481], [4.097, 6.391, 10.614], [5.195, 8.452, 11.956], [7.079, 5.138, 6.234], [8.269, 9.858, 11.914], [1.261, 4.443, 6.542], [1.958, 4.095, 10.484], [0.442, 7.311, 6.482], [3.536, 10.193, 11.059], [1.574, 8.473, 6.748], [0.241, 3.421, 5.74], [9.214, 2.897, 6.057], [7.542, 2.834, 11.409], [8.537, 1.519, 5.398], [8.112, 7.9, 6.064], [5.745, 7.101, 8.822], [7.882, 7.853, 7.685], [10.353, 6.924, 7.933], [9.877, 3.636, 10.167], [0.308, 0.001, 11.384], [0.101, 7.516, 9.435], [9.362, 10.097, 10.72], [8.026, 6.205, 11.634], [0.325, 6.119, 10.238], [7.291, 6.694, 8.674], [4.309, 4.074, 6.97], [7.021, 8.482, 14.174], [8.321, 8.8, 13.161], [3.362, 9.729, 8.48], [4.557, 2.524, 7.283], [8.149, 4.062, 5.673], [8.451, 0.153, 7.546], [8.473, 1.536, 8.415], [9.574, 8.676, 9.953], [3.611, 0.345, 9.597], [7.405, 5.312, 7.826], [1.49, 8.339, 9.42], [3.285, 7.091, 8.046], [7.002, 2.208, 8.484], [9.685, 7.836, 5.63], [4.599, 9.935, 12.25], [9.003, 3.428, 11.539], [8.106, 6.489, 10.032], [4.368, 3.105, 11.032], [1.394, 3.096, 15.196], [0.518, 4.397, 14.783], [3.065, 9.057, 14.764], [8.971, 0.902, 9.835], [2.23, 2.121, 12.189], [4.376, 4.826, 8.405], [2.841, 2.798, 10.781], [6.433, 6.09, 11.904], [4.467, 3.541, 17.871], [0.62, 4.589, 9.729], [0.984, 4.418, 8.161], [2.632, 1.645, 9.622], [5.689, 0.569, 12.349], [9.368, 2.627, 7.655], [0.093, 0.517, 17.448], [7.318, 6.586, 5.5], [1.026, 5.926, 5.904], [5.529, 4.662, 6.045], [0.725, 10.591, 19.262], [3.463, 6.944, 21.57], [5.95, 1.697, 23.329], [3.463, 10.443, 21.571], [3.407, 5.348, 17.891], [5.992, 6.944, 21.372], [0.745, 6.94, 21.393], [4.676, 5.241, 19.699], [5.949, 5.195, 23.326], [3.151, 1.69, 23.39], [1.835, 1.996, 18.989], [8.39, 8.691, 23.392], [0.705, 5.19, 23.349], [5.95, 8.7, 23.322], [8.719, 3.437, 21.577], [6.547, 5.15, 15.399], [6.252, 10.452, 19.196], [5.998, 6.856, 19.239], [4.89, 8.71, 19.592], [9.837, 5.172, 19.857], [2.079, 7.948, 14.189], [5.992, 10.451, 21.368], [2.002, 6.941, 22.972], [4.924, 10.444, 17.634], [3.696, 8.795, 17.663], [5.213, 3.592, 15.807], [9.837, 1.688, 21.872], [6.165, 3.434, 19.099], [7.243, 10.442, 22.957], [4.295, 8.332, 15.605], [0.746, 10.442, 21.391], [4.764, 2.954, 13.969], [1.717, 4.686, 18.447], [2.001, 3.439, 22.972], [-0.246, 8.53, 16.439], [9.834, 5.188, 21.875], [7.581, 8.012, 19.418], [7.243, 6.941, 22.959], [2.002, 10.441, 22.973], [8.719, 10.439, 21.575], [-0.266, 8.741, 19.65], [9.504, 3.351, 17.725], [5.994, 3.44, 21.369], [0.351, 3.484, 19.19], [3.859, 5.174, 15.858], [3.781, 1.961, 16.127], [7.242, 3.438, 22.958], [3.15, 8.691, 23.388], [4.581, 5.193, 21.853], [5.884, 7.016, 15.189], [9.265, 7.036, 19.313], [0.747, 3.435, 21.39], [3.465, 3.442, 21.573], [0.147, 10.35, 15.536], [3.514, 1.485, 18.079], [8.802, 0.633, 15.766], [4.58, 8.695, 21.851], [4.582, 1.693, 21.852], [2.58, 10.101, 18.689], [0.706, 8.692, 23.349], [8.389, 5.188, 23.39], [4.675, 6.97, 17.724], [9.835, 8.691, 21.874], [4.782, 1.653, 19.657], [9.929, 1.613, 19.764], [7.657, 10.13, 17.841], [0.706, 1.692, 23.349], [8.392, 1.687, 23.391], [1.139, 5.729, 15.714], [8.72, 6.94, 21.58], [3.149, 5.192, 23.387], [7.008, 7.575, 16.65], [6.862, 3.073, 17.008], [1.13, 0.716, 13.986], [2.119, 7.303, 17.584], [5.794, 2.497, 12.2], [3.714, 10.053, 13.652], [4.454, 6.453, 13.386], [8.822, 4.923, 12.136], [7.177, 5.222, 18.732], [2.846, 2.006, 14.403], [0.58, 7.02, 16.747], [2.616, 6.04, 14.191], [9.426, 9.262, 14.22], [2.358, 9.879, 15.986], [8.307, 4.649, 16.69], [8.66, 1.475, 17.636], [9.634, 6.3, 17.478], [8.055, 9.172, 16.095], [1.231, 4.922, 13.413], [9.456, 4.419, 15.104], [7.249, 1.763, 19.252], [0.652, 1.331, 12.425]]}, "run_times": ["melt and quench of 2 cells with the learned potential PET-MAD, 64 runs (165 atoms): 1,991 to 5,880 s each on 4 vCPUs (AMD EPYC, Intel Xeon).", "r²SCAN relaxation, 128 runs (165 atoms): 129 to 1,307 s each on 16 vCPUs (AMD EPYC, Intel Xeon).", "HSE06 single point, 4 runs (165 atoms): 437 to 1,139 s each on 16 vCPUs (AMD EPYC, Intel Xeon)."]}